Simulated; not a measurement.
{"formula": "Ca2PbZrO6", "space_group": "R3", "property": "orbital make-up of the electronic states", "method": {"name": "r²SCAN, with Löwdin's projections of the states", "program": "our DFT code", "known_error": "In our tests on 61 crystals, our DFT code and VASP agreed within 0.05 eV on a centre and 1 point on a share nine times in ten, but another choice of orbitals often changes a share by 10 to 60% of itself, and typically moves a centre by 0.1 eV, or by 0.3 for an early metal's d and 0.7 for a metal's p."}, "notes": ["Our DFT code projects the states on free atoms' orbitals, made orthogonal by Löwdin's method, and our own script averages over energy, so counts and shares are approximate.", "A shell's centre is the mean energy of the middle 80% of its filled states, over all its element's atoms, and its marks are the means around their 10% and 90% points. Its count includes its share of the bonds, so a formally empty shell has one too.", "What a shell has below the lowest energy that is counted, as in the 2s bands of N, O and F, is left out, so its count can be short.", "Energies are from the valence-band top, and states are counted down to −12 eV, or −17 for Pb 6s. A shell may have gaps between its marks, so its centre is a mean and needn't be a level. Weight in a distant band can pull a mark far out, and the centre too.", "The shares of the highest filled and the lowest empty state are means over any states that are degenerate with them. Those within 0.3 eV can differ, since a flatter band nearby can outweigh that state.", "The rest of the states lies in shells that aren't named, such as most elements' outer s, or in no orbital, as between the atoms. Most metals' empty p shells aren't projected on, so their neighbours' counts and shares take in part of that weight.", "The empty d shell of Ca is projected on for the shares, and not for the counts.", "The d shell of Ca is wide enough to take in part of the neighbours' states, so its weight in the filled states can be too high.", "These states are calculated without spin–orbit coupling, which would split Pb 6p.", "The remaining notes are on the crystal's structure and ground state.", "The gap in r²SCAN is typically 20 to 30% too narrow, by our tests."], "structure": {"cell": {"a": 5.704, "c": 14.548}, "sites": [["Ca", "3a", 0, 0, 0], ["Ca", "3a", 0, 0, 0.4997], ["Pb", "3a", 0, 0, 0.2222], ["Zr", "3a", 0, 0, 0.7223], ["O", "9b", 0.067, 0.7226, 0.7892], ["O", "9b", 0.0712, 0.3599, 0.2916]], "relaxed_in": "r²SCAN", "starting_structure": "a calculated one from the Alexandria database"}, "values": {"filled_shells": {"Pb 6s": {"electrons_per_atom": 1.0, "centre_eV": -6.61, "lower_mark_eV": -12.2, "upper_mark_eV": -5.9}, "Pb 6p": {"electrons_per_atom": 0.9, "centre_eV": -3.04, "lower_mark_eV": -3.5, "upper_mark_eV": -1.5}, "Zr 4d": {"electrons_per_atom": 1.8, "centre_eV": -2.36, "lower_mark_eV": -3.6, "upper_mark_eV": -1.1}, "O 2p": {"electrons_per_atom": 5.1, "centre_eV": -1.35, "lower_mark_eV": -3.3, "upper_mark_eV": -0.2}}, "shares_within_0.3_eV_of_the_valence_band_top_percent": {"O 2p": 95, "Ca 3d": 2, "Zr 4d": 1, "the rest": 3}, "shares_within_0.3_eV_of_the_conduction_band_bottom_percent": {"Pb 6s": 36, "O 2p": 35, "Zr 4d": 17, "Ca 3d": 2, "the rest": 10}, "shares_of_the_highest_filled_state_percent": {"O 2p": 96, "Ca 3d": 1, "the rest": 3}, "shares_of_the_lowest_empty_state_percent": {"Pb 6s": 37, "O 2p": 31, "Zr 4d": 21, "Ca 3d": 1, "the rest": 10}}, "ground_state": {"method": "r²SCAN", "program": "our DFT code", "energy_above_hull_meV_per_atom": 25, "magnetic_order": "none"}, "run_times": {"this_property": ["Our DFT code, r²SCAN single point with density of states, 2 runs (10 atoms, 6×6×6 k-mesh, 12×12×12 k-mesh for the density of states): 14 s each on 16 vCPUs (AMD EPYC).", "Of these, the runs added for the analysis of the shells (methods run: r²SCAN) used 3.7 vCPU-minutes.", "Of these, the runs added for the analysis of the band edges (methods run: r²SCAN) used 3.7 vCPU-minutes.", "A calculation may also rest on runs that weren't added for it."]}}